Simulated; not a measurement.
{"formula": "ScAlCO", "space_group": "R-3m", "property": "band gap", "method": {"name": "HSE06, without phonons or spin–orbit coupling, but for the values that name the coupling", "program": "dft", "known_error": "In our tests on 150 semiconductors to which it gave 1 to 4 eV, HSE06 missed the measured gap by 0.3 eV on average, and was up to about 1 eV too narrow in ionic ones."}, "notes": ["Coordinates of k are in the reciprocal axes of the conventional cell.", "The remaining notes are on the crystal's structure and ground state.", "A real form can lie above another if it is made at high pressure or temperature. DFT can also misrank two forms, as r²SCAN puts rutile above anatase, and hcp Co above bcc."], "values": {"band_gap_eV": 1.18, "gap_type": "indirect", "valence_top_at": "Γ", "conduction_bottom_at": "zone-boundary point k = (0, 0.5, 1)", "least_direct_gap_eV": 2.42, "least_direct_gap_at": "Γ", "band_gap_with_spin_orbit_eV": 1.17}, "structure": {"cell": {"a": 3.269, "c": 30.083}, "sites": [["Sc", "3a", 0, 0, 0], ["Sc", "3b", 0, 0, 0.5], ["Al", "6c", 0, 0, 0.239], ["C", "6c", 0, 0, 0.1181], ["O", "6c", 0, 0, 0.3002]], "relaxed_in": "r²SCAN", "starting_structure": "a measured one from the Crystallography Open Database"}, "ground_state": {"method": "r²SCAN", "program": "dft", "energy_above_hull_meV_per_atom": 15, "band_gap_eV": 0.62, "magnetic_order": "none"}, "notes_on_the_results": {"notes": ["The gap with spin–orbit coupling is HSE06's, less the 0.01 eV that the coupling takes from the gap in r²SCAN on this structure.", "The remaining notes are on the crystal's structure and ground state.", "The crystal lies 15 meV per atom above another structure of this formula, one from the Materials Project in space group P6_3mc."]}, "run_times": {"this_property": ["HSE06 single point with band energies (8 atoms, 169 k-points, bands at 2 k-points): 29 s on 16 vCPUs (AMD EPYC).", "r²SCAN+SOC single point with band energies (8 atoms, 169 k-points, with a search for the band edges over many further k-points): 19 s on 16 vCPUs (AMD EPYC).", "Together these used 13 vCPU-minutes.", "Of these, the runs added for a study of the band edges with spin–orbit coupling (methods run: r²SCAN+SOC) used 5.1 vCPU-minutes.", "A calculation may also rest on runs that weren't added for it."]}}